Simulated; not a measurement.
{"formula": "Y3Mg3Pd2Pt", "space_group": "P-62m", "property": "relaxed structure and formation energy", "method": {"name": "r²SCAN", "program": "dft", "known_error": "On alloys and other crystals with few anions or none in our tests, it missed measured formation enthalpies by 0.05 eV per atom and volumes by 1.5% on average. Its competing phases and elements may have used any of our builds. Put on one zero, their energies agreed within 0.13 meV per atom in nine of ten, but about one magnetic run in fifty ended in another state."}, "notes": ["A learned potential took the relaxation's first steps, and DFT finished it. No distortion of lower symmetry was looked for, except any that an order of spins or orbitals brings, so the crystal may be unstable against one.", "The values with spin–orbit coupling rest on a further run, with no atom moved. All the others leave it out.", "The hull is built from a list of measured and predicted phases of these elements, in the same method. Most of those were relaxed by a learned potential and then loosely by DFT, which in a few left the potential's cell as it was.", "In our tests the cohesive energies of 22 transition metals missed by 0.4 eV per atom on average, and a compound carries its elements' errors in proportion.", "The states at the Fermi level are averaged over about 0.1 eV.", "The formation energy is relative to hcp Y (ferromagnetic in r²SCAN, unlike the real metal; the moments lower that metal by about 40 meV per Y atom), hcp Mg, fcc Pd (ferromagnetic in r²SCAN, unlike the real metal; the moments lower that metal by about 10 meV per Pd atom) and fcc Pt.", "Our list of phases has no other structure of this formula, so none was compared."], "values": {"formation_energy_eV_per_atom": -0.791, "energy_above_hull_meV_per_atom": 5, "cohesive_energy_eV_per_atom": 4.28, "band_gap_eV": 0.0, "states_at_fermi_level_per_eV_per_atom": 0.76, "unenhanced_sommerfeld_coefficient_mJ_per_K2_per_mol_of_atoms": 1.8, "density_g_per_cm3": 6.4, "volume_Å3_per_atom": 21.55, "magnetic_order": "none", "formation_energy_with_spin_orbit_eV_per_atom": -0.785, "band_gap_with_spin_orbit_eV": 0.0, "states_at_fermi_level_with_spin_orbit_per_eV_per_atom": 0.76, "dimensions_of_bonding": 3, "is_polar": false, "nearest_neighbours_Å": {"Mg–Pt": 2.73, "Mg–Pd": 2.85, "Y–Pt": 3.01}, "neighbours": {"Y": "1 Pt at 3.01 Å, 4 Pd at 3.04 Å and 6 Mg (2 at 3.30 and 4 at 3.33 Å)", "Mg": "2 Pt at 2.73 Å, 2 Pd at 2.85 Å, 2 Mg at 3.11 Å and 6 Y (2 at 3.30 and 4 at 3.33 Å)", "Pd": "3 Mg at 2.85 Å and 6 Y at 3.04 Å", "Pt": "6 Mg at 2.73 Å and 3 Y at 3.01 Å"}, "shortest_distances_of_other_pairs_Å": {"Y–Y": 3.87}, "lowest_mixture_of_other_formulas": [{"formula": "YMgPd", "space_group": "P-62m", "share_of_atoms": 0.5, "formation_energy_eV_per_atom": -0.688, "structure_is_from": "the Materials Project"}, {"formula": "Y3Mg3PdPt2", "space_group": "P-62m", "share_of_atoms": 0.5, "formation_energy_eV_per_atom": -0.905, "structure_is_from": "OQMD"}], "energy_above_that_mixture_meV_per_atom": 5}, "structure": {"cell": {"a": 7.381, "c": 4.111}, "sites": [["Y", "3f", 0.4078, 0, 0], ["Mg", "3g", 0.7569, 0, 0.5], ["Pd", "2d", "1/3", "2/3", 0.5], ["Pt", "1a", 0, 0, 0]], "relaxed_in": "r²SCAN", "before_relaxation": {"source": "a calculated one from the Open Quantum Materials Database", "space_group": "P-62m", "cell": {"a": 7.393, "c": 4.119}, "sites": [["Y", "3f", 0.4075, 0, 0], ["Mg", "3g", 0.7557, 0, 0.5], ["Pd", "2d", "1/3", "2/3", 0.5], ["Pt", "1a", 0, 0, 0]]}}, "notes_on_the_results": {"notes": ["No lower state came from starting with parallel or opposed spins."]}, "run_times": {"relaxation_and_ground_state": ["The learned potential PET-MAD, first guess at the structure, which DFT may not use (9 atoms): 9 s on 4 vCPUs (AMD EPYC).", "r²SCAN single point, 10 runs (9 atoms): from 11 s (250 k-points, light settings) to 30 s (225 k-points, spin-polarised, light settings) on 4 vCPUs (AMD EPYC), summing to 2.9 min.", "r²SCAN single point, 4 runs (18 atoms, spin-polarised, light settings): from 16 s (5×5×5 k-mesh) to 34 s (162 k-points) on 16 vCPUs (AMD EPYC), summing to 99 s.", "r²SCAN relaxation (9 atoms, 225 k-points, 5 steps): 21 s on 4 vCPUs (AMD EPYC).", "r²SCAN relaxation (9 atoms, 588 k-points, 5 steps): 16 s on 16 vCPUs (AMD EPYC).", "r²SCAN single point with band energies (9 atoms, 270 k-points, bands at 120 k-points): 12 s on 16 vCPUs (AMD EPYC).", "r²SCAN single point with density of states (9 atoms, 112 k-points, 896-point k-mesh for the density of states): 17 s on 4 vCPUs (AMD EPYC).", "r²SCAN+SOC single point with density of states (9 atoms, 112 k-points, 896-point k-mesh for the density of states): 22 s on 16 vCPUs (AMD EPYC).", "Together these used 54 vCPU-minutes."]}}